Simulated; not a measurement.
{"formula": "C4H4N6S2", "space_group": "C2/c", "property": "spin–orbit splittings at the band edges", "method": {"name": "r²SCAN with spin–orbit coupling", "program": "dft", "known_error": "In our tests on 11 semiconductors with no atom heavier than tellurium, r²SCAN's split-off energies were typically 5% under the measured ones (in Carrier and Wei, arXiv:cond-mat/0403409), while its gaps are usually too narrow, and its spin splittings have had only one test against measurement (Sakano et al., arXiv:1205.3005)."}, "notes": ["The bands, and so the gap, were made self-consistent with spin–orbit coupling, with no atom moved.", "The crystal has an inversion, which with time reversal keeps every level twofold, so no band's spins are split.", "Coordinates of k are in the reciprocal axes of the conventional cell.", "The remaining notes are on the crystal's structure and ground state.", "In a crystal of molecules, the gap in r²SCAN+rVV10 was typically 35 to 45% narrower than by G₀W₀ in our tests."], "values": {"r²SCAN_gap_without_the_coupling_eV": 3.74, "r²SCAN_gap_with_the_coupling_eV": 3.74, "valence_top_at": "Γ", "conduction_bottom_at": "near k = (0.14, 0.43, −0.14)", "valence_spin_splitting_meV": 0, "valence_spin_splitting_coefficient_α_eV_Å": 0, "conduction_spin_splitting_meV": 0, "conduction_spin_splitting_coefficient_α_eV_Å": 0}, "structure": {"cell": {"a": 13.663, "b": 6.268, "c": 9.901, "beta": 122.06}, "sites": [["C", "8f", 0.1123, 0.2254, 0.46], ["C", "8f", 0.1428, 0.0802, 0.0636], ["H", "8f", 0.1345, 0.0369, 0.7626], ["H", "8f", 0.1566, 0.2488, 0.089], ["N", "8f", 0.1131, 0.2579, 0.5929], ["N", "8f", 0.1311, 0.0183, 0.4373], ["N", "8f", 0.1324, 0.061, 0.6566], ["S", "8f", 0.0894, 0.4285, 0.3248]], "relaxed_in": "r²SCAN+rVV10", "starting_structure": "a measured one from the Crystallography Open Database"}, "ground_state": {"method": "r²SCAN+rVV10", "program": "dft", "energy_above_hull_meV_per_atom": 221, "magnetic_order": "none"}, "notes_on_the_results": {"notes": ["Without the coupling, neither edge is a threefold level that lies clear of the other bands, so no split-off energy is given."]}, "run_times": {"this_property": ["r²SCAN single point (32 atoms, 30 k-points): 8 s on 4 vCPUs (AMD EPYC).", "r²SCAN single point (32 atoms, 120 k-points): 9 s on 16 vCPUs (AMD EPYC).", "r²SCAN single point with band energies, 2 runs (32 atoms, 30 k-points): 6 s (bands at 28 k-points) and 10 s (bands at 84 k-points) on 16 vCPUs (AMD EPYC).", "r²SCAN+SOC single point with band energies (32 atoms, 30 k-points, with a search for the band edges over many further k-points): 18 s on 16 vCPUs (AMD EPYC).", "Together these used 12 vCPU-minutes."]}}